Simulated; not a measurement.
{"formula": "CuIrS2", "space_group": "C2/m", "property": "band gap under pressure", "method": {"name": "r²SCAN, from cells of slightly less and more volume with the shape and atoms relaxed, at 0 K", "program": "dft", "known_error": "In our tests of r²SCAN on nine mostly stiff crystals without moments, the gap's dE/d ln V was on average 1.0 eV from the measured one and its dE/dP 7 meV per GPa, though a soft crystal's error per GPa can be many times that."}, "notes": ["The slopes leave out spin–orbit coupling, which can change them.", "The remaining notes are on the crystal's structure and ground state.", "r²SCAN puts Cu's and Ag's filled d levels too high, so such a compound's gap is typically 0.6 to 1.1 eV too narrow, and can close."], "caution": "Some of these results are doubtful; see the notes after them.", "values": {"gap_slope_with_pressure_meV_per_GPa": null, "gap_slope_with_log_volume_eV": null, "least_direct_gap_slope_with_log_volume_eV": 0.46, "hydrostatic_bulk_modulus_GPa": 116}, "structure": {"cell": {"a": 12.203, "b": 3.566, "c": 6.3, "beta": 103.26}, "sites": [["Cu", "4i", 0.0248, 0, 0.2808], ["Ir", "4i", 0.2466, 0, 0.2446], ["S", "4i", 0.1547, 0, 0.8676], ["S", "4i", 0.3556, 0, 0.6094]], "relaxed_in": "r²SCAN", "starting_structure": "a calculated one from the Alexandria database"}, "ground_state": {"method": "r²SCAN", "program": "dft", "energy_above_hull_meV_per_atom": 79, "band_gap_eV": 0.5, "band_gap_with_spin_orbit_eV": 0.53, "magnetic_order": "none"}, "notes_on_the_results": {"notes": ["With 2% less and more volume (steps of 0.02 in ln V), and the shape and atoms relaxed, the pressure changes by +2.42 and −2.21 GPa, which is a bulk modulus of 116 GPa. Each 1% of volume changes a by 0.53%, b by 0.28% and c by 0.37%, and the angles too.", "The r²SCAN gap changes by −40 meV when squeezed and by +29 meV when stretched. Those make no single slope. The squeezed side alone gives a dE/d ln V of 1.99 eV and the stretched side 1.45, and neither counts as a result.", "The least direct gap changes by −12 meV when squeezed and by +6 meV when stretched, so its dE/d ln V is 0.46 eV and its dE/dP is −4.0 meV per GPa. The two sides differ, so that slope is rough.", "A slope of under 1 eV in the volume is within the method's error, so even its sign is unsure."]}, "run_times": {"this_property": ["r²SCAN relaxation in a fixed cell, 9 runs (8 atoms, 288 k-points): from 11 s to 23 s (both of those: 5 steps) on 16 vCPUs (Intel Xeon), summing to 2.4 min.", "r²SCAN single point with band energies, 3 runs (8 atoms, bands at 46 k-points): from 12 s (160 k-points) to 14 s (200 k-points) on 4 vCPUs (Intel Xeon), summing to 39 s.", "Together these used 40 vCPU-minutes."]}}